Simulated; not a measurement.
{"formula": "NaBiCd2F8", "space_group": "I4/mmm", "property": "orbital make-up of the electronic states", "method": {"name": "r²SCAN, with Löwdin's projections of the states", "program": "our DFT code", "known_error": "In our tests on 61 crystals, our DFT code and VASP agreed within 0.05 eV on a centre and 1 point on a share nine times in ten, but another choice of orbitals often changes a share by 10 to 60% of itself, and typically moves a centre by 0.1 eV, or by 0.3 for an early metal's d and 0.7 for a metal's p."}, "notes": ["Our DFT code projects the states on free atoms' orbitals, made orthogonal by Löwdin's method, and our own script averages over energy, so counts and shares are approximate.", "A shell's centre is the mean energy of the middle 80% of its filled states, over all its element's atoms, and its marks are the means around their 10% and 90% points. Its count includes its share of the bonds, so a formally empty shell has one too.", "What a shell has below the lowest energy that is counted, as in the 2s bands of N, O and F, is left out, so its count can be short.", "In our tests against measurement (in arXiv:1505.05245 and arXiv:2007.11150), r²SCAN put the d states of Zn and Cd 1.6 to 3.2 eV too high.", "Energies are from the valence-band top, and states are counted down to −12 eV, or −17 for Bi 6s and Cd 4d. A shell may have gaps between its marks, so its centre is a mean and needn't be a level. Weight in a distant band can pull a mark far out, and the centre too.", "The shares of the highest filled and the lowest empty state are means over any states that are degenerate with them. Those within 0.3 eV can differ, since a flatter band nearby can outweigh that state.", "These states are calculated without spin–orbit coupling, which would split Bi 6p.", "The remaining notes are on the crystal's structure and ground state.", "Without spin–orbit coupling, the gap in r²SCAN of a compound of Pb, Bi or Po can be far wider than the real one, as it is in PbTe and Bi₂Te₃.", "With spin–orbit coupling a gap in r²SCAN is usually too narrow, so it needn't be nearer the real one than the gap without."], "caution": "Some of these results are doubtful; see the notes after them.", "values": {"filled_shells": {"Bi 6s": {"electrons_per_atom": 1.9, "centre_eV": -6.99, "lower_mark_eV": -8.8, "upper_mark_eV": -0.2}, "Bi 6p": {"electrons_per_atom": 0.9, "centre_eV": -3.74, "lower_mark_eV": -5.0, "upper_mark_eV": -2.8}, "Cd 4d": {"electrons_per_atom": 10.0, "centre_eV": -5.6, "lower_mark_eV": -6.1, "upper_mark_eV": -3.4}, "F 2p": {"electrons_per_atom": 5.7, "centre_eV": -2.54, "lower_mark_eV": -4.6, "upper_mark_eV": -1.3}}, "shares_within_0.3_eV_of_the_valence_band_top_percent": {"F 2p": 74, "Bi 6s": 24, "Cd 4d": 1, "the rest": 1}, "shares_within_0.3_eV_of_the_conduction_band_bottom_percent": {"Bi 6p": 15, "F 2p": 13, "Bi 6s": 2, "the rest": 70}, "shares_of_the_highest_filled_state_percent": {"F 2p": 75, "Bi 6s": 25, "the rest": 1}, "shares_of_the_lowest_empty_state_percent": {"Bi 6p": 25, "F 2p": 12, "the rest": 63}}, "structure": {"cell": {"a": 5.447, "c": 10.947}, "sites": [["Na", "2a", 0, 0, 0], ["Bi", "2b", 0, 0, 0.5], ["Cd", "4d", 0, 0.5, 0.25], ["F", "16m", 0.2464, 0.2464, 0.3723]], "relaxed_in": "r²SCAN", "starting_structure": "a calculated one, made by putting other elements into a structure from the Materials Project or the Crystallography Open Database and relaxing it with the learned potential PET-OMat"}, "ground_state": {"method": "r²SCAN", "program": "our DFT code", "energy_above_hull_meV_per_atom": 4, "magnetic_order": "none"}, "notes_on_the_results": {"notes": ["The rest of the states lies in shells that aren't named, such as most elements' outer s, or in no orbital, as between the atoms. At the conduction-band bottom it is so large that the named shells are a poor description. Most metals' empty p shells aren't projected on, so their neighbours' counts and shares take in part of that weight."]}, "run_times": {"this_property": ["Our DFT code, r²SCAN single point with density of states (12 atoms, 5×5×5 k-mesh, 12×12×12 k-mesh for the density of states): 11 s on 16 vCPUs (Intel Xeon)."]}}